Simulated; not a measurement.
{"formula": "Co3ZnGa2", "space_group": "P4/mmm", "property": "relaxed structure and formation energy", "method": {"name": "r²SCAN", "program": "dft", "known_error": "On magnetic metals in our tests, it missed measured formation enthalpies by 0.08 eV per atom and volumes by 2% on average. Its competing phases and elements may have used any of our builds. Put on one zero, their energies agreed within 0.13 meV per atom in nine of ten, but about one magnetic run in fifty ended in another state."}, "notes": ["A learned potential took the relaxation's first steps, and DFT finished it. No distortion of lower symmetry was looked for, except any that an order of spins or orbitals brings, so the crystal may be unstable against one.", "The hull is built from a list of measured and predicted phases of these elements, in the same method. Most of those were relaxed by a learned potential and then loosely by DFT, which in a few left the potential's cell as it was.", "In our tests the cohesive energies of 22 transition metals missed by 0.4 eV per atom on average, and a compound carries its elements' errors in proportion.", "The states at the Fermi level are averaged over about 0.1 eV.", "A label such as Co1 counts that element's sites, in the structure's order.", "The formation energy is relative to ferromagnetic fcc Co (lower in r²SCAN than its usual form), hcp Zn and α-Ga.", "Our list of phases has no other structure of this formula, so none was compared.", "r²SCAN puts the magnetic metals Cr, Fe and Co too low in energy beside many of their compounds, so one that has been made can seem unstable, most of all where that element is among its competing phases. In our tests, the formation energies of CoSb, Co₂P, Zr₂Co, HfCo₂, FeGe, FeSi and Cr₃Si lay about 0.1 to 0.2 eV per atom above measured ones, but those of Pt's alloys with Cr or Fe (CrPt₃, FePt, FePt₃ and Fe₃Pt) lay about as far below.", "r²SCAN can give a metal moments that are too large, or that the real one lacks, and can choose the wrong order."], "caution": "Some of these results are doubtful; see the notes after them.", "structure": {"cell": {"a": 2.885, "c": 8.445}, "sites": [["Co", "1a", 0, 0, 0], ["Co", "2g", 0, 0, 0.3293], ["Zn", "1d", 0.5, 0.5, 0.5], ["Ga", "2h", 0.5, 0.5, 0.1691]], "relaxed_in": "r²SCAN", "before_relaxation": {"source": "a calculated one from the Alexandria database", "space_group": "P4/mmm", "cell": {"a": 2.879, "c": 8.619}, "sites": [["Co", "1a", 0, 0, 0], ["Co", "2g", 0, 0, 0.3282], ["Zn", "1d", 0.5, 0.5, 0.5], ["Ga", "2h", 0.5, 0.5, 0.1694]]}}, "values": {"formation_energy_eV_per_atom": -0.112, "energy_above_hull_meV_per_atom": 33, "cohesive_energy_eV_per_atom": 3.67, "band_gap_eV": 0.0, "states_at_fermi_level_per_eV_per_atom": 0.35, "unenhanced_sommerfeld_coefficient_mJ_per_K2_per_mol_of_atoms": 0.83, "density_g_per_cm3": 9.01, "volume_Å3_per_atom": 11.72, "magnetic_order": "antiferromagnetic", "kind_of_order_is_decided_in_this_method": true, "net_moment_μB_per_formula_unit": 0.0, "dimensions_of_bonding": 3, "is_polar": false, "nearest_neighbours_Å": {"Co–Ga": 2.45, "Co–Zn": 2.5}, "neighbours": {"Co1": "8 Ga at 2.49 Å and 6 Co (2 at 2.78 and 4 at 2.89 Å)", "Co2": "4 Ga at 2.45 Å, 4 Zn at 2.50 Å and 6 Co (1 at 2.78, 1 at 2.88 and 4 at 2.89 Å)", "Zn": "8 Co at 2.50 Å, 2 Ga at 2.79 Å and 4 Zn at 2.89 Å", "Ga": "8 Co (4 at 2.45 and 4 at 2.49 Å), 1 Zn at 2.79 Å and 5 Ga (1 at 2.86 and 4 at 2.89 Å)"}, "lowest_mixture_of_other_formulas": [{"formula": "CoGa", "space_group": "Pm-3m", "share_of_atoms": 0.667, "formation_energy_eV_per_atom": -0.189, "structure_is_from": "the Materials Project"}, {"formula": "Co2Zn3", "space_group": "P4_132", "share_of_atoms": 0.278, "formation_energy_eV_per_atom": -0.069, "structure_is_from": "our own calculations"}, {"formula": "Co", "share_of_atoms": 0.056}], "energy_above_that_mixture_meV_per_atom": 33}, "notes_on_the_results": {"notes": ["The relaxed crystal is itself among the listed phases, one from Alexandria.", "In its magnetic order, a distortion strains the crystal by up to 2.4%, which is averaged out in the structure that is given."]}, "run_times": {"relaxation_and_ground_state": ["The learned potential PET-OMat, first guess at the structure, which DFT may not use (6 atoms): 11 s on 4 vCPUs (AMD EPYC).", "r²SCAN single point, 19 runs: from 5 s (6 atoms, 432 k-points, light settings) to 55 s (12 atoms, 288 k-points, spin-polarised, light settings) on 4 vCPUs, summing to 5.7 min.", "r²SCAN single point, 2 runs (12 atoms, spin-polarised): 12 s (594 k-points) and 15 s (648 k-points) on 16 vCPUs (AMD EPYC).", "r²SCAN relaxation (6 atoms, 486 k-points, spin-polarised, 6 steps): 20 s on 4 vCPUs (AMD EPYC).", "r²SCAN relaxation, 2 runs (12 atoms, spin-polarised, 6 steps): 13 s (294 k-points) and 20 s (320 k-points) on 16 vCPUs (AMD EPYC).", "r²SCAN single point with band energies (12 atoms, 594 k-points, bands at 270 k-points, spin-polarised): 24 s on 16 vCPUs (Intel Xeon).", "Together these used 47 vCPU-minutes."]}}